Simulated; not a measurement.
{"formula": "TiTa3B4", "space_group": "Pmm2", "property": "relaxed structure and formation energy", "method": {"name": "r²SCAN", "program": "dft", "known_error": "On alloys and other crystals with few anions or none in our tests, it missed measured formation enthalpies by 0.05 eV per atom and volumes by 1.5% on average. Its competing phases and elements may have used any of our builds. Put on one zero, their energies agreed within 0.13 meV per atom in nine of ten, but about one magnetic run in fifty ended in another state."}, "notes": ["A learned potential took the relaxation's first steps, and DFT finished it. No distortion of lower symmetry was looked for, except any that an order of spins or orbitals brings, so the crystal may be unstable against one.", "The values with spin–orbit coupling rest on a further run, with no atom moved. All the others leave it out.", "The hull is built from a list of measured and predicted phases of these elements, in the same method. Most of those were relaxed by a learned potential and then loosely by DFT, which in a few left the potential's cell as it was.", "In our tests the cohesive energies of 22 transition metals missed by 0.4 eV per atom on average, and a compound carries its elements' errors in proportion.", "The states at the Fermi level are averaged over about 0.1 eV.", "A label such as Ta1 counts that element's sites, in the structure's order.", "The formation energy is relative to ω-Ti (lower in r²SCAN than its usual form), bcc Ta and α-rhombohedral B.", "Our list of phases has no other structure of this formula, so none was compared.", "The relaxed crystal is itself among the listed phases, one from the Materials Project."], "structure": {"cell": {"a": 3.126, "b": 3.265, "c": 8.655}, "sites": [["Ti", "1a", 0, 0, 0], ["Ta", "1b", 0, 0.5, 0.4996], ["Ta", "1c", 0.5, 0, 0.2881], ["Ta", "1d", 0.5, 0.5, 0.7941], ["B", "1a", 0, 0, 0.7068], ["B", "1b", 0, 0.5, 0.2004], ["B", "1c", 0.5, 0, 0.5871], ["B", "1d", 0.5, 0.5, 0.0841]], "relaxed_in": "r²SCAN", "before_relaxation": {"source": "a calculated one from the Materials Project", "space_group": "Pmm2", "cell": {"a": 3.124, "b": 3.27, "c": 8.669}, "sites": [["Ti", "1a", 0, 0, 0], ["Ta", "1b", 0, 0.5, 0.4997], ["Ta", "1c", 0.5, 0, 0.2878], ["Ta", "1d", 0.5, 0.5, 0.7941], ["B", "1a", 0, 0, 0.7066], ["B", "1b", 0, 0.5, 0.2001], ["B", "1c", 0.5, 0, 0.5874], ["B", "1d", 0.5, 0.5, 0.084]]}}, "values": {"formation_energy_eV_per_atom": -0.907, "energy_above_hull_meV_per_atom": 0, "cohesive_energy_eV_per_atom": 7.57, "band_gap_eV": 0.0, "states_at_fermi_level_per_eV_per_atom": 0.22, "unenhanced_sommerfeld_coefficient_mJ_per_K2_per_mol_of_atoms": 0.52, "density_g_per_cm3": 11.92, "volume_Å3_per_atom": 11.04, "magnetic_order": "none", "formation_energy_with_spin_orbit_eV_per_atom": -0.909, "band_gap_with_spin_orbit_eV": 0.0, "states_at_fermi_level_with_spin_orbit_per_eV_per_atom": 0.22, "dimensions_of_bonding": 3, "is_polar": true, "nearest_neighbours_Å": {"B–B": 1.86, "Ti–B": 2.37, "Ta–B": 2.38}, "neighbours": {"Ti": "7 B (4 at 2.37, 2 at 2.38 and 1 at 2.54 Å), 6 Ta (4 at 2.88 and 2 at 2.94 Å) and 4 Ti (2 at 3.13 and 2 at 3.26 Å)", "Ta1": "7 B (4 at 2.38, 2 at 2.42 and 1 at 2.59 Å) and 10 Ta at 2.91 to 3.26 Å", "Ta2": "7 B (4 at 2.38, 2 at 2.40 and 1 at 2.59 Å), 8 Ta (4 at 2.91, 2 at 3.13 and 2 at 3.26 Å) and 2 Ti at 2.94 Å", "Ta3": "7 B (4 at 2.38, 2 at 2.42 and 1 at 2.51 Å), 4 Ti at 2.88 Å and 6 Ta (2 at 2.99, 2 at 3.13 and 2 at 3.26 Å)", "B1": "2 B at 1.88 Å (113° apart), 6 Ta (4 at 2.38 and 2 at 2.42 Å) and 1 Ti at 2.54 Å", "B2": "2 B at 1.86 Å (114° apart), 2 Ti at 2.38 Å and 5 Ta (4 at 2.38 and 1 at 2.59 Å)", "B3": "2 B at 1.88 Å (113° apart) and 7 Ta (4 at 2.38, 2 at 2.42 and 1 at 2.59 Å)", "B4": "2 B at 1.86 Å (114° apart), 4 Ti at 2.37 Å and 3 Ta (2 at 2.40 and 1 at 2.51 Å)"}, "lowest_mixture_of_other_formulas": [{"formula": "TaB", "space_group": "Cmcm", "share_of_atoms": 0.5, "formation_energy_eV_per_atom": -0.884, "structure_is_from": "the Materials Project"}, {"formula": "TiTaB2", "space_group": "Amm2", "share_of_atoms": 0.5, "formation_energy_eV_per_atom": -0.912, "structure_is_by_analogy": true}], "energy_above_that_mixture_meV_per_atom": -9}, "notes_on_the_results": {"notes": ["No lower state came from starting with parallel or opposed spins."]}, "run_times": {"relaxation_and_ground_state": ["r²SCAN single point, 14 runs: from 6 s (8 atoms, 378 k-points, light settings) to 37 s (16 atoms, 168 k-points, spin-polarised, light settings) on 4 vCPUs, summing to 4.6 min.", "r²SCAN relaxation, 2 runs (8 atoms): 14 s (432 k-points, 6 steps) and 23 s (968 k-points, 5 steps) on 4 vCPUs (Intel Xeon 6975P-C).", "r²SCAN single point with band energies (8 atoms, 486 k-points, bands at 416 k-points): 18 s on 4 vCPUs (AMD EPYC 9R45).", "r²SCAN single point with density of states (8 atoms, 200 k-points, 1,600-point k-mesh for the density of states): 28 s on 4 vCPUs (Intel Xeon Platinum 8488C).", "r²SCAN+SOC single point with density of states (8 atoms, 200 k-points, 1,600-point k-mesh for the density of states): 3 s on one H100 GPU.", "Together these used 24 vCPU-minutes and 3 s of an H100."]}}